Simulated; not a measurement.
{"material": "amorphous HfO₂ on monolayer MoTe₂", "family": "amorphous insulators on monolayer channels", "design": {"channel": "MoTe2", "host": "Hf", "guest": null, "share": 0.3, "nitrogen": 0}, "what": "one periodic stack of amorphous HfO₂ and monolayer MoTe₂, with two interfaces", "formula": "Hf45Mo12H8O94Te24", "method": "A stack is periodic, with one perfect trigonal prismatic sheet of 12 formula units between the two faces of a film of the insulator. The film was melted and quenched alone by the learned potential PET-MAD, with every mass set to 25 u, and four hydrogens on each face, which extra anions balance (two H₂O in an oxide). Restraints kept it within 21 Å, the anions apart, and each hydrogen on an anion near its face. That potential, with D3's dispersion, laid the sheet on the film and set the stack's height. Then r²SCAN+rVV10 relaxed its atoms for up to about eight steps at Γ, and r²SCAN at one other k-point lined up the sheet and the film's middle by the potentials at their atoms. The insulator's edges are medians over 6 cells of the glass alone, which PET-MAD quenched and r²SCAN relaxed. They are from PBE0 with 1/ε∞ of exact exchange, in one snapshot of PET-MAD's zero-point and 300 K vibrations. The sheet is cut from the 2H crystal, as r²SCAN+rVV10 relaxes that. Its edges are the free sheet's in HSE06, each moved as spin–orbit coupling moves r²SCAN's. The code is our DFT code, but for the crystal, the spin–orbit shifts and the glass's ε∞, which are VASP's.", "check_against_measurements": {"summary": "This method failed its check, against 20 barriers for holes by photoemission on MoS₂ and WS₂ of one or more layers. A change of insulator was 1.31 eV off (root mean square), where 0.5 was allowed and predicting no change gives 1.28. The values were 1.0 eV off, and the worst, one each of TiO₂ and ZnO, 2.5 eV. Three changes of channel on silica were 0.95 eV off, against 0.57. Six conduction edges by internal photoemission were from 0.4 eV too low to 1.4 eV too high. These figures are from before hydrogen was tethered to the anions in the melt. The channel's gap, which the barrier for electrons subtracts, is unchecked, as are the density, the permittivity and the bonds.", "properties": {}}, "caveats": ["The barriers rest on the dipoles of the film's faces, which the potential and the assumed amount of hydrogen set, and the standard errors leave that out. The potential feels no long-range field, and nothing keeps a film unpolarised. So a stack's barriers are for the film's middle, between faces whose own can differ by 2 eV. An insulator that is grown on a sheet may meet it quite differently, and its screening of the sheet's gap isn't included.", "A stack has a gap if r²SCAN gives it over 0.3 eV at its one k-point. The others are averaged in, and the mean is unsound if they are the majority.", "By our own rule, a cell is partly crystallised if its cations' strongest Bragg peak is over half a perfect crystal's. Glassy ones have 0.15 to 0.4 of it, and some lie between.", "The hybrid's gaps of these glasses can miss those of real films by about 2 eV either way. Silica's is 9.9 eV against a measured 8.9 (Afanas'ev and Stesmans, 2000).", "The quick quench leaves defects in some films, such as molecules of water, or silicon with under four anions."], "this_stack": {"electron_barrier_ev": 1.404, "hole_barrier_ev": 3.454, "r2scan_gap_at_one_k_point_ev": 1.537}, "mean_of_all_stacks": {"electron_barrier_ev": 1.716, "hole_barrier_ev": 3.143, "percent_with_a_gap": 100.0}, "partly_crystallised": false, "strongest_bragg_peak_of_the_cations": 0.462, "closest_pair_across_without_hydrogen": {"atoms": "Te–O", "angstrom": 3.24}, "hydrogens_on_no_anion": 0, "quench_ps": 13.8, "structure_from_learned_potential": {"lattice_angstrom": [[12.271, 0.0, 0.0], [-6.135, 10.627, 0.0], [0.0, 0.0, 24.903]], "sites_fractional": [["Mo", 0.1802, 0.6717, 0.0685], ["Te", 0.8466, 0.3374, 0.997], ["Te", 0.8464, 0.3395, 0.1414], ["Mo", 0.3465, 0.0048, 0.0683], ["Te", 0.0135, 0.6704, 0.9956], ["Te", 0.0131, 0.6722, 0.1398], ["Mo", 0.1799, 0.1717, 0.0686], ["Te", 0.8458, 0.8392, 0.9957], ["Te", 0.8477, 0.8355, 0.1391], ["Mo", 0.3472, 0.5049, 0.0691], ["Te", 0.0129, 0.1722, 0.9974], ["Te", 0.0139, 0.1716, 0.1416], ["Mo", 0.5133, 0.8378, 0.0692], ["Te", 0.1797, 0.5037, 0.9969], ["Te", 0.1807, 0.5059, 0.141], ["Mo", 0.5129, 0.3379, 0.0685], ["Te", 0.1806, 0.0061, 0.9953], ["Te", 0.179, 0.0037, 0.1399], ["Mo", 0.6794, 0.671, 0.0679], ["Te", 0.3466, 0.3384, 0.9965], ["Te", 0.3467, 0.3378, 0.1409], ["Mo", 0.8477, 0.0051, 0.0695], ["Te", 0.512, 0.6708, 0.9965], ["Te", 0.5145, 0.6718, 0.141], ["Mo", 0.68, 0.1732, 0.0698], ["Te", 0.3476, 0.838, 0.9964], ["Te", 0.3464, 0.8382, 0.1406], ["Mo", 0.8463, 0.5049, 0.0683], ["Te", 0.5137, 0.1715, 0.9966], ["Te", 0.5121, 0.1712, 0.1412], ["Mo", 0.0138, 0.8382, 0.067], ["Te", 0.6793, 0.5042, 0.9959], ["Te", 0.6795, 0.5047, 0.1404], ["Mo", 0.0129, 0.3382, 0.0696], ["Te", 0.6816, 0.0073, 0.9989], ["Te", 0.6797, 0.0051, 0.1416], ["Hf", 0.5895, 0.8876, 0.8112], ["O", 0.8801, 0.9926, 0.6837], ["O", 0.8895, 0.9587, 0.374], ["O", 0.0541, 0.1941, 0.5848], ["O", 0.6276, 0.3441, 0.5775], ["O", 0.8499, 0.118, 0.319], ["O", 0.7523, 0.8075, 0.6105], ["O", 0.9963, 0.8244, 0.4873], ["O", 0.7087, 0.2333, 0.264], ["Hf", 0.1366, 0.9448, 0.5439], ["O", 0.1134, 0.3596, 0.4218], ["O", 0.381, 0.7065, 0.3961], ["O", 0.3589, 0.8874, 0.6828], ["O", 0.7674, 0.5612, 0.6357], ["Hf", 0.1396, 0.2682, 0.4874], ["O", 0.5734, 0.7533, 0.6774], ["O", 0.0031, 0.5818, 0.6784], ["Hf", 0.7419, 0.9151, 0.3195], ["O", 0.5312, 0.0864, 0.5542], ["Hf", 0.8211, 0.7465, 0.529], ["Hf", 0.9259, 0.0065, 0.6052], ["O", 0.9711, 0.8292, 0.5866], ["Hf", 0.4831, 0.9044, 0.3751], ["Hf", 0.7612, 0.9425, 0.4662], ["Hf", 0.2336, 0.2548, 0.6131], ["O", 0.8687, 0.2611, 0.3921], ["Hf", 0.6802, 0.3864, 0.6591], ["Hf", 0.1468, 0.3321, 0.7239], ["O", 0.2566, 0.4045, 0.545], ["O", 0.6109, 0.8501, 0.4118], ["O", 0.5238, 0.47, 0.3756], ["O", 0.853, 0.6469, 0.8016], ["Hf", 0.7517, 0.8057, 0.7006], ["O", 0.8012, 0.2736, 0.5537], ["O", 0.4316, 0.8996, 0.4587], ["Hf", 0.089, 0.0809, 0.8129], ["O", 0.5527, 0.1757, 0.653], ["O", 0.452, 0.7202, 0.7852], ["O", 0.9153, 0.6017, 0.55], ["O", 0.4812, 0.6023, 0.4627], ["O", 0.5788, 0.8422, 0.887], ["O", 0.8127, 0.3199, 0.6486], ["O", 0.3273, 0.6309, 0.6768], ["O", 0.1376, 0.7295, 0.7705], ["O", 0.7859, 0.7828, 0.4522], ["Hf", 0.1923, 0.5416, 0.4018], ["O", 0.0454, 0.5119, 0.3589], ["O", 0.6746, 0.0773, 0.6971], ["Hf", 0.4556, 0.4717, 0.5215], ["Hf", 0.4395, 0.7393, 0.4796], ["O", 0.2407, 0.6001, 0.4838], ["O", 0.1897, 0.8025, 0.5268], ["Hf", 0.292, 0.1505, 0.4419], ["O", 0.1658, 0.1108, 0.5088], ["Hf", 0.9229, 0.3992, 0.7164], ["O", 0.3487, 0.1914, 0.6457], ["Hf", 0.2077, 0.0275, 0.6848], ["Hf", 0.1873, 0.682, 0.7026], ["O", 0.5663, 0.0999, 0.389], ["Hf", 0.0802, 0.6086, 0.5179], ["Hf", 0.3524, 0.8668, 0.5994], ["O", 0.3964, 0.227, 0.3736], ["O", 0.7321, 0.9032, 0.7621], ["O", 0.5425, 0.3888, 0.8093], ["O", 0.8829, 0.7501, 0.7038], ["O", 0.8686, 0.9379, 0.5295], ["Hf", 0.4518, 0.1889, 0.5858], ["O", 0.1484, 0.9533, 0.4096], ["O", 0.6959, 0.0684, 0.4777], ["O", 0.6192, 0.7316, 0.3223], ["O", 0.0893, 0.9763, 0.748], ["O", 0.0813, 0.4872, 0.5799], ["Hf", 0.8348, 0.1052, 0.7414], ["O", 0.4605, 0.5875, 0.5832], ["Hf", 0.4004, 0.2929, 0.7598], ["O", 0.3231, 0.0224, 0.482], ["O", 0.2081, 0.6995, 0.6173], ["O", 0.6623, 0.5618, 0.5283], ["Hf", 0.4507, 0.6155, 0.7291], ["O", 0.1172, 0.044, 0.6146], ["Hf", 0.0117, 0.7828, 0.7685], ["Hf", 0.675, 0.1234, 0.6132], ["O", 0.761, 0.0674, 0.8228], ["O", 0.3237, 0.5019, 0.36], ["O", 0.2947, 0.9954, 0.5928], ["Hf", 0.5725, 0.7801, 0.5974], ["O", 0.8514, 0.2669, 0.769], ["Hf", 0.5075, 0.6264, 0.3799], ["O", 0.9774, 0.2698, 0.6812], ["O", 0.6136, 0.9775, 0.3164], ["O", 0.7356, 0.3679, 0.3577], ["O", 0.6171, 0.8252, 0.5184], ["Hf", 0.5897, 0.3552, 0.402], ["O", 0.3911, 0.7395, 0.5592], ["O", 0.2635, 0.2074, 0.8151], ["Hf", 0.3097, 0.3297, 0.3532], ["O", 0.117, 0.8309, 0.6791], ["Hf", 0.4906, 0.0407, 0.7196], ["O", 0.9899, 0.0696, 0.878], ["O", 0.736, 0.4989, 0.4422], ["O", 0.5511, 0.3938, 0.705], ["O", 0.3724, 0.1103, 0.737], ["O", 0.5094, 0.9847, 0.7896], ["O", 0.7768, 0.4363, 0.7314], ["Hf", 0.9532, 0.8437, 0.4095], ["Hf", 0.6896, 0.5185, 0.7698], ["O", 0.1165, 0.4873, 0.7333], ["O", 0.044, 0.8924, 0.8385], ["O", 0.8198, 0.095, 0.6002], ["O", 0.1278, 0.2666, 0.3167], ["O", 0.9275, 0.1211, 0.4537], ["O", 0.5459, 0.9289, 0.6126], ["O", 0.0082, 0.3088, 0.5157], ["O", 0.8062, 0.92, 0.2476], ["Hf", 0.9577, 0.297, 0.595], ["Hf", 0.9462, 0.6893, 0.6401], ["Hf", 0.9873, 0.1809, 0.3758], ["O", 0.3127, 0.8752, 0.3653], ["Hf", 0.7239, 0.1814, 0.3366], ["O", 0.3561, 0.3363, 0.2776], ["Hf", 0.9051, 0.5226, 0.3948], ["Hf", 0.5387, 0.1031, 0.4734], ["O", 0.9205, 0.6877, 0.3756], ["O", 0.1557, 0.1811, 0.4029], ["O", 0.3306, 0.3397, 0.4607], ["O", 0.022, 0.1782, 0.7716], ["O", 0.2212, 0.399, 0.647], ["Hf", 0.7541, 0.4445, 0.5176], ["O", 0.4858, 0.2455, 0.4686], ["O", 0.1032, 0.6699, 0.4365], ["O", 0.1941, 0.2025, 0.6971], ["O", 0.6954, 0.2799, 0.4673], ["Hf", 0.2686, 0.5549, 0.5995], ["O", 0.3407, 0.4279, 0.7479], ["Hf", 0.2321, 0.8568, 0.4354], ["O", 0.63, 0.6369, 0.745], ["O", 0.9248, 0.4628, 0.4727], ["O", 0.3925, 0.3084, 0.5627], ["Hf", 0.8492, 0.2487, 0.474], ["H", 0.1234, 0.2925, 0.2808], ["H", 0.4349, 0.3439, 0.2673], ["H", 0.8632, 0.0021, 0.2333], ["H", 0.7226, 0.317, 0.2591], ["H", 0.6389, 0.9041, 0.9113], ["H", 0.9924, 0.856, 0.8697], ["H", 0.9185, 0.0817, 0.8736], ["H", 0.7623, 0.1446, 0.8316]]}, "structure_after_r2scan": {"lattice_angstrom": [[12.271, 0.0, 0.0], [-6.135, 10.627, 0.0], [0.0, 0.0, 24.903]], "sites_fractional": [["Mo", 0.2578, 0.7017, 0.0716], ["Te", 0.9259, 0.3691, 0.9994], ["Te", 0.9236, 0.3683, 0.1437], ["Mo", 0.4243, 0.0347, 0.0706], ["Te", 0.092, 0.7016, 0.9988], ["Te", 0.0915, 0.7021, 0.1437], ["Mo", 0.2582, 0.2023, 0.0717], ["Te", 0.9247, 0.8684, 0.999], ["Te", 0.9266, 0.8689, 0.1431], ["Mo", 0.4256, 0.5357, 0.0719], ["Te", 0.093, 0.2039, 0.9995], ["Te", 0.0917, 0.2017, 0.1445], ["Mo", 0.591, 0.8672, 0.0714], ["Te", 0.2581, 0.5346, 0.9997], ["Te", 0.2587, 0.5356, 0.1443], ["Mo", 0.5922, 0.3686, 0.0702], ["Te", 0.2577, 0.0361, 0.9987], ["Te", 0.2583, 0.0348, 0.1434], ["Mo", 0.758, 0.7019, 0.0717], ["Te", 0.4242, 0.3689, 0.9989], ["Te", 0.4274, 0.3689, 0.1428], ["Mo", 0.9267, 0.0363, 0.0713], ["Te", 0.5913, 0.7003, 0.9994], ["Te", 0.592, 0.7023, 0.1445], ["Mo", 0.7577, 0.2023, 0.071], ["Te", 0.4238, 0.8672, 0.9991], ["Te", 0.425, 0.8689, 0.1435], ["Mo", 0.9255, 0.5358, 0.0713], ["Te", 0.5912, 0.2013, 0.9981], ["Te", 0.5899, 0.2014, 0.1422], ["Mo", 0.0921, 0.8682, 0.0709], ["Te", 0.7593, 0.5366, 0.9987], ["Te", 0.7579, 0.5343, 0.1434], ["Mo", 0.0915, 0.3684, 0.0723], ["Te", 0.7592, 0.0353, 0.9998], ["Te", 0.7582, 0.0357, 0.1433], ["Hf", 0.5796, 0.8863, 0.8119], ["O", 0.8674, 0.9868, 0.6821], ["O", 0.8523, 0.9458, 0.3858], ["O", 0.0338, 0.1911, 0.5795], ["O", 0.6102, 0.3397, 0.5766], ["O", 0.8181, 0.0941, 0.3212], ["O", 0.7369, 0.7977, 0.6085], ["O", 0.9847, 0.8257, 0.4867], ["O", 0.7068, 0.2244, 0.2613], ["Hf", 0.1233, 0.9416, 0.543], ["O", 0.0825, 0.3502, 0.4207], ["O", 0.3557, 0.6954, 0.3955], ["O", 0.3575, 0.8876, 0.685], ["O", 0.7707, 0.565, 0.6314], ["Hf", 0.1109, 0.2606, 0.4867], ["O", 0.5609, 0.7458, 0.6751], ["O", 0.9975, 0.589, 0.6874], ["Hf", 0.7081, 0.8948, 0.3256], ["O", 0.5035, 0.0746, 0.5547], ["Hf", 0.8062, 0.7315, 0.5321], ["Hf", 0.9098, 0.0042, 0.6026], ["O", 0.9611, 0.8191, 0.5877], ["Hf", 0.4561, 0.8921, 0.3733], ["Hf", 0.7436, 0.9321, 0.4654], ["Hf", 0.2135, 0.2511, 0.6083], ["O", 0.8347, 0.2446, 0.3915], ["Hf", 0.6758, 0.3908, 0.6559], ["Hf", 0.1352, 0.3269, 0.7227], ["O", 0.2356, 0.3955, 0.5442], ["O", 0.5949, 0.8503, 0.4083], ["O", 0.4797, 0.4471, 0.3677], ["O", 0.8522, 0.6466, 0.8027], ["Hf", 0.739, 0.8031, 0.6993], ["O", 0.7781, 0.254, 0.5551], ["O", 0.4046, 0.8876, 0.4581], ["Hf", 0.0813, 0.0848, 0.8143], ["O", 0.543, 0.1761, 0.6533], ["O", 0.4425, 0.7178, 0.7844], ["O", 0.8802, 0.5989, 0.5332], ["O", 0.4555, 0.5917, 0.4596], ["O", 0.5817, 0.8496, 0.8872], ["O", 0.8072, 0.3261, 0.6473], ["O", 0.3167, 0.6229, 0.6772], ["O", 0.1412, 0.7404, 0.7742], ["O", 0.764, 0.7643, 0.4564], ["Hf", 0.161, 0.5312, 0.4], ["O", 0.0114, 0.4981, 0.3577], ["O", 0.6619, 0.0754, 0.6962], ["Hf", 0.4273, 0.4601, 0.5181], ["Hf", 0.412, 0.7272, 0.4791], ["O", 0.2163, 0.5862, 0.4837], ["O", 0.1616, 0.7845, 0.5297], ["Hf", 0.2586, 0.1361, 0.4395], ["O", 0.1401, 0.1047, 0.5071], ["Hf", 0.9135, 0.3979, 0.7167], ["O", 0.3357, 0.2009, 0.6474], ["Hf", 0.1925, 0.0345, 0.6849], ["Hf", 0.1833, 0.6778, 0.7085], ["O", 0.5399, 0.0862, 0.3884], ["Hf", 0.0513, 0.5967, 0.5131], ["Hf", 0.3389, 0.864, 0.602], ["O", 0.3535, 0.2068, 0.3683], ["O", 0.717, 0.9004, 0.7598], ["O", 0.5401, 0.3892, 0.8073], ["O", 0.8711, 0.7481, 0.7078], ["O", 0.852, 0.9294, 0.5289], ["Hf", 0.4359, 0.1853, 0.5888], ["O", 0.1218, 0.9426, 0.4058], ["O", 0.6734, 0.0559, 0.4779], ["O", 0.5743, 0.7141, 0.3205], ["O", 0.0757, 0.979, 0.7496], ["O", 0.0612, 0.4923, 0.5813], ["Hf", 0.8241, 0.1031, 0.7402], ["O", 0.4373, 0.5793, 0.5804], ["Hf", 0.3995, 0.2972, 0.7577], ["O", 0.2853, 0.0071, 0.4843], ["O", 0.1977, 0.7008, 0.6253], ["O", 0.6322, 0.5483, 0.5265], ["Hf", 0.4439, 0.6134, 0.7287], ["O", 0.1015, 0.0421, 0.6112], ["Hf", 0.0113, 0.7882, 0.7722], ["Hf", 0.6564, 0.1129, 0.6123], ["O", 0.7521, 0.0654, 0.8207], ["O", 0.2848, 0.4866, 0.3565], ["O", 0.277, 0.9913, 0.5975], ["Hf", 0.5558, 0.7692, 0.5944], ["O", 0.8377, 0.2644, 0.768], ["Hf", 0.4668, 0.6042, 0.3764], ["O", 0.9643, 0.268, 0.6811], ["O", 0.5829, 0.9629, 0.3136], ["O", 0.6986, 0.3461, 0.3531], ["O", 0.5929, 0.8128, 0.5156], ["Hf", 0.5452, 0.3315, 0.3926], ["O", 0.3692, 0.7333, 0.5597], ["O", 0.2545, 0.216, 0.81], ["Hf", 0.2705, 0.3125, 0.3478], ["O", 0.1089, 0.8398, 0.6842], ["Hf", 0.4812, 0.0419, 0.7217], ["O", 0.9811, 0.0741, 0.878], ["O", 0.6857, 0.4718, 0.435], ["O", 0.5484, 0.4004, 0.7027], ["O", 0.3607, 0.1114, 0.7358], ["O", 0.5006, 0.9852, 0.7911], ["O", 0.7683, 0.4366, 0.7298], ["Hf", 0.9265, 0.8291, 0.4111], ["Hf", 0.6887, 0.5224, 0.7694], ["O", 0.1079, 0.4839, 0.7353], ["O", 0.0456, 0.899, 0.8411], ["O", 0.8054, 0.0902, 0.6028], ["O", 0.0854, 0.2536, 0.3157], ["O", 0.9089, 0.1211, 0.4584], ["O", 0.5339, 0.9208, 0.6106], ["O", 0.9907, 0.3198, 0.5149], ["O", 0.8034, 0.8769, 0.2671], ["Hf", 0.9402, 0.2963, 0.5943], ["Hf", 0.9455, 0.6993, 0.6477], ["Hf", 0.9561, 0.1676, 0.377], ["O", 0.2865, 0.8656, 0.3651], ["Hf", 0.6965, 0.1629, 0.3335], ["O", 0.3042, 0.3141, 0.2721], ["Hf", 0.8617, 0.4954, 0.3894], ["Hf", 0.5172, 0.0906, 0.4726], ["O", 0.8902, 0.6692, 0.3794], ["O", 0.1234, 0.1694, 0.4012], ["O", 0.3026, 0.3283, 0.4578], ["O", 0.01, 0.1754, 0.7708], ["O", 0.1991, 0.3927, 0.6443], ["Hf", 0.7183, 0.4371, 0.5106], ["O", 0.4557, 0.2244, 0.4597], ["O", 0.0892, 0.6601, 0.4346], ["O", 0.1609, 0.1909, 0.6904], ["O", 0.6688, 0.2644, 0.4711], ["Hf", 0.2489, 0.5528, 0.6002], ["O", 0.3324, 0.4228, 0.742], ["Hf", 0.2054, 0.847, 0.4343], ["O", 0.6229, 0.6367, 0.7454], ["O", 0.8912, 0.4496, 0.4667], ["O", 0.3725, 0.2952, 0.558], ["Hf", 0.8254, 0.2412, 0.4745], ["H", 0.0754, 0.2694, 0.2787], ["H", 0.3761, 0.3298, 0.2509], ["H", 0.8734, 0.941, 0.2473], ["H", 0.7246, 0.3056, 0.2489], ["H", 0.6445, 0.9015, 0.9133], ["H", 0.0054, 0.8662, 0.8753], ["H", 0.9054, 0.0794, 0.8775], ["H", 0.7563, 0.1424, 0.8324]]}, "definitions": "The barrier for holes is the channel's valence edge less the insulator's, and that for electrons is the insulator's conduction edge less the channel's. By our own rule, the glass's valence edge passes over one filled level for every 20 anions, which in oxides usually puts it 0.2 to 0.7 eV under the highest, and with nitrogen can put it further. Its conduction edge passes over up to as many empty levels that are spread over fewer than ten atoms.", "run_times": ["r²SCAN and HSE06 on the channel in our DFT code, 2 runs (3 to 12 atoms): 17 to 235 s each on 16 vCPUs (AMD EPYC, Intel Xeon).", "melt, quench and vibrations of the glass with PET-MAD, 6 runs (99 atoms): 858 to 1,550 s each on 4 vCPUs (AMD EPYC, Intel Xeon).", "r²SCAN relaxation of the glass in our DFT code, 6 runs (99 atoms): 121 to 575 s each on 16 vCPUs (AMD EPYC, Intel Xeon).", "levels of the glass in our DFT code, once with HSE06 and twice with dielectric-dependent PBE0, 6 runs (99 atoms): 457 to 883 s each on 16 vCPUs (AMD EPYC, Intel Xeon).", "melt and quench of the film with PET-MAD, 16 runs (147 atoms): 1,958 to 2,576 s each on 4 vCPUs (AMD EPYC).", "relaxation of the sheet on the film with PET-MAD and D3, 16 runs (183 atoms): 486 to 861 s each on 4 vCPUs (AMD EPYC).", "r²SCAN+rVV10 relaxation of the stack in our DFT code, 16 runs (183 atoms): 149 to 481 s each on 16 vCPUs (AMD EPYC, Intel Xeon)."]}